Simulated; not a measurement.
{"formula": "ZrNiRuZn", "space_group": "Pmmm", "property": "relaxed structure and formation energy", "method": {"name": "r²SCAN", "program": "dft", "known_error": "On alloys and other crystals with few anions or none in our tests, it missed measured formation enthalpies by 0.05 eV per atom and volumes by 1.5% on average. Its competing phases and elements may have used any of our builds. Put on one zero, their energies agreed within 0.13 meV per atom in nine of ten, but about one magnetic run in fifty ended in another state."}, "notes": ["A learned potential took the relaxation's first steps, and DFT finished it. No distortion of lower symmetry was looked for, except any that an order of spins or orbitals brings, so the crystal may be unstable against one.", "The hull is built from a list of measured and predicted phases of these elements, in the same method. Most of those were relaxed by a learned potential and then loosely by DFT, which in a few left the potential's cell as it was.", "In our tests the cohesive energies of 22 transition metals missed by 0.4 eV per atom on average, and a compound carries its elements' errors in proportion.", "The states at the Fermi level are averaged over about 0.1 eV.", "Our list of phases has no other structure of this formula, so none was compared."], "structure": {"cell": {"a": 3.419, "b": 4.063, "c": 4.17}, "sites": [["Zr", "1a", 0, 0, 0], ["Ni", "1d", 0.5, 0, 0.5], ["Ru", "1f", 0.5, 0.5, 0], ["Zn", "1g", 0, 0.5, 0.5]], "relaxed_in": "r²SCAN", "before_relaxation": {"source": "a calculated one from the Alexandria database", "space_group": "Pmmm", "cell": {"a": 3.434, "b": 4.126, "c": 4.228}, "sites": [["Zr", "1a", 0, 0, 0], ["Ni", "1d", 0.5, 0, 0.5], ["Ru", "1f", 0.5, 0.5, 0], ["Zn", "1g", 0, 0.5, 0.5]]}}, "values": {"formation_energy_eV_per_atom": -0.42, "energy_above_hull_meV_per_atom": 66, "cohesive_energy_eV_per_atom": 4.95, "band_gap_eV": 0.0, "states_at_fermi_level_per_eV_per_atom": 0.18, "unenhanced_sommerfeld_coefficient_mJ_per_K2_per_mol_of_atoms": 0.43, "density_g_per_cm3": 9.07, "volume_Å3_per_atom": 14.48, "magnetic_order": "none", "dimensions_of_bonding": 3, "is_polar": false, "nearest_neighbours_Å": {"Ni–Zn": 2.65, "Zr–Ru": 2.65}, "neighbours": {"Zr": "4 Ru at 2.65 Å, 4 Ni at 2.70 Å, 4 Zn at 2.91 Å and 2 Zr at 3.42 Å", "Ni": "4 Zn at 2.65 Å, 4 Zr at 2.70 Å and 4 Ru at 2.91 Å [cuboctahedron]", "Ru": "4 Zr at 2.65 Å, 4 Zn at 2.70 Å and 4 Ni at 2.91 Å [cuboctahedron]", "Zn": "4 Ni at 2.65 Å, 4 Ru at 2.70 Å and 4 Zr at 2.91 Å [cuboctahedron]"}, "shortest_distances_of_other_pairs_Å": {"Ni–Ni": 3.42, "Ru–Ru": 3.42, "Zn–Zn": 3.42}, "lowest_mixture_of_other_formulas": [{"formula": "NiZn", "space_group": "P4/mmm", "share_of_atoms": 0.5, "formation_energy_eV_per_atom": -0.254, "structure_is_from": "the Materials Project"}, {"formula": "ZrRu", "space_group": "Pm-3m", "share_of_atoms": 0.5, "formation_energy_eV_per_atom": -0.72, "structure_is_from": "the Materials Project"}], "energy_above_that_mixture_meV_per_atom": 66}, "notes_on_the_results": {"notes": ["The formation energy is relative to ω-Zr (lower in r²SCAN than its usual form), ferromagnetic fcc Ni, hcp Ru and hcp Zn.", "No lower state came from starting with parallel spins.", "Its electrons could fill whole bands, but these overlap the next by at least 1.18 eV."]}, "run_times": {"relaxation_and_ground_state": ["The learned potential PET-OMat, first guess at the structure, which DFT may not use (4 atoms): 8 s on 4 vCPUs (AMD EPYC).", "r²SCAN single point, 4 runs (4 atoms): from 6 s (504 k-points, light settings) to 10 s (504 k-points, spin-polarised, light settings) on 4 vCPUs (AMD EPYC), summing to 31 s.", "r²SCAN relaxation (4 atoms, 672 k-points, 5 steps): 14 s on 4 vCPUs (AMD EPYC).", "r²SCAN relaxation (4 atoms, 3,696 k-points, 5 steps): 17 s on 16 vCPUs (AMD EPYC).", "r²SCAN single point with band energies (4 atoms, 756 k-points, bands at 570 k-points): 11 s on 4 vCPUs (AMD EPYC).", "Together these used 8.8 vCPU-minutes."]}}